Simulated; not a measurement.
{"formula": "TaMo2Cr", "space_group": "F-43m", "property": "magnetic ground state among collinear orders", "method": {"name": "r²SCAN", "program": "dft", "known_error": "On metals of V to Ni other than oxides and halides in our tests, it told rightly whether a magnet has a net moment or is an antiferromagnet in 82 of 96, made strong magnets' net moments 14% too large on average, and gave moments to 13 of 22 that have no magnetic order. Its competing phases and elements may have used any of our builds. Put on one zero, their energies agreed within 0.13 meV per atom in nine of ten, but about one magnetic run in fifty ended in another state."}, "notes": ["The moments are spins alone, and a site's is that within a sphere whose radius is about 0.4 of its atom's shortest bond.", "A label such as Mo1 counts that element's sites, in the structure's order.", "The polarisation is averaged over about 0.1 eV.", "Moments that are too large can reverse the polarisation's sign, as they do in iron.", "r²SCAN puts the magnetic metals Cr, Fe and Co too low in energy beside many of their compounds, so one that has been made can seem unstable, most of all where that element is among its competing phases.", "In our tests r²SCAN made most magnetic metals' net moments too large, a few by over half. A weak moment can be several times too large, and even a large one may not be real."], "caution": "Some of these results are doubtful; see the notes after them.", "values": {"magnetic_order": "ferromagnetic", "kind_of_order_is_decided_in_this_method": false, "net_moment_μB_per_formula_unit": 0.2, "magnetisation_T": 0.038, "site_moments_μB": {"Ta": -0.06, "Mo1": -0.11, "Mo2": 0.05, "Cr": 0.35}, "spin_polarisation_at_fermi_level_percent": 5, "list_of_orders": [{"order": "parallel spins (0.2 μB on Cr)", "energy_meV_per_magnetic_atom": 0}, {"order": "spins opposed in 2/3 of the Cr–Cr pairs at 4.41 Å (0.5 μB on Cr)", "energy_meV_per_magnetic_atom": 5.5}, {"order": "no moments", "energy_meV_per_magnetic_atom": 7.8}]}, "structure": {"cell": {"a": 6.234}, "sites": [["Ta", "4a", 0, 0, 0], ["Mo", "4b", 0.5, 0.5, 0.5], ["Mo", "4c", 0.25, 0.25, 0.25], ["Cr", "4d", 0.75, 0.75, 0.75]], "relaxed_in": "r²SCAN", "starting_structure": "a calculated one from the Open Quantum Materials Database"}, "ground_state": {"method": "r²SCAN", "program": "dft", "energy_above_hull_meV_per_atom": 169}, "notes_on_the_results": {"notes": ["By their coarse meshes of k-points, the list's energies can be several meV off.", "The magnetic order is undecided, since the lowest states are too close to rank with confidence. The values are for one of them. DFT often gives a metal weak moments that the real one lacks, so this one's may not be real.", "This is the lowest state found from eight collinear starts. The list's distances and energies, per Cr, are from rougher runs with fewer k-points, on the structure relaxed from parallel spins. With the two compared states relaxed and with the full k-points, the best other state, which has no moments, lies 0.8 meV per Cr higher.", "Its bands and formation energy have no values with spin–orbit coupling, since the further runs for that didn't find the crystal's magnetic state again."]}}